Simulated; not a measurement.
{"step": "CH2N* → HCN* + H*", "face": "ScSi(010)", "about": "Part of a network of reactions for the thermal atomic layer deposition of ScSi on itself. The slab was cut from the crystal at rev-vdW-DF2's lattice (a = 3.975, b = 9.870, c = 3.658 Å), and is 7.6 Å thick, with its lowest 50% of atoms held and Sc and Si outermost. In rev-vdW-DF2 it had the lowest surface energy of 26 endings of 9 low-index faces that aren't polar, each in its smallest cell, at chemical potentials midway between those of the film's equilibria with its two neighbouring solids. In rev-vdW-DF2's tests of this slab with Cl, CO and an adatom, a finer k-mesh than the energies' moved an energy of adsorption by up to 0.01 eV (0.6%), a wider cell (where the site was the same) by 0.007 eV (0.3%), and more held layers by 0.02 eV (1.1%), where the percentages are of those energies' mean size. Its low work function can bring the program's warning of density in the vacuum, but 7.5 Å more vacuum moved the energies of HN(CH₃)₂, CH₃ and Br by at most 0.001 eV (0.1% of their binding).", "method": "Plane-wave PAW DFT in our DFT code. rev-vdW-DF2 made the structures and vibrations, from starts that learned potentials proposed, and r²SCAN+rVV10, optB88-vdW and RPBE are single points on those structures. optB88-vdW is close kin to rev-vdW-DF2, so their agreement shows little, and RPBE has no dispersion, so it binds large fragments too weakly. A star marks what is adsorbed. Each fragment is alone in its cell on a clean face, where a film that grows is crowded and rough. Energies are electronic, with no zero-point energy unless they say so. The slab is Sc32Si32, with its lowest 32 atoms held, in a cell of 1.16 nm² by 25 Å, with a dipole correction. Its k-mesh is 2×2 shifted for structures and 3×3 for energies, which are extrapolated from a Gaussian smearing of 0.2 eV. Each energy had a search for lower electronic states. rev-vdW-DF2's also tested for a magnet, and the other methods have spin only where it found one. Wavenumbers are with the slab held still, so by the reduced mass the stretch of a bond to one of its atoms is too low, by up to about half where that atom is much the lighter. Reactants and products are each at their lowest found, and apart, from runs that aren't among those timed here. Atoms count as bonded within 1.22 times the sum of their covalent radii plus 0.1 Å, and hollows of different stacking aren't told apart.", "search": "The learned potential PET-MAD began 18 scans and 40 guesses with the bonds half made, and refined the lowest, which it also tried at 24 other places. Another learned potential climbed from 32 copies of the lowest tops. DFT tried 2 of the lowest paths, and a lower one may exist. Moves between sites and conformers are taken to be faster than the step. One calculator jumped between all these structures, which is the likely cause of any warning on its trajectory's energy.", "known_errors": ["Against 15 barriers of small molecules on Ru, Rh, Ir and NiAl, derived from measurements (three are those of functionals that match molecular beams, one of them RPBE), the mean absolute error was 0.41 eV (46% of the mean size) in rev-vdW-DF2, 0.50 (55%) in r²SCAN+rVV10, 0.35 (39%) in optB88-vdW and 0.16 (18%) in RPBE. On average rev-vdW-DF2 put the 7 from the gas 0.56 eV (77%) too low, the 5 splittings on the surface 0.29 eV (31%) too low and the 3 recombinations 0.28 eV (22%) too high. In rev-vdW-DF2, 29 differences between them of over 0.2 eV (0.87 on average) were 58% off, and 86% had the right sign. So rev-vdW-DF2 missed our pass mark (0.2 eV and 25%, with differences under 50% off and 85% right in sign). RPBE met it. Trends between faces are barely tested. No measured case had a halogen, a precursor or a large ligand, or was on Mo or a silicide.", "A random 162 steps were searched again on PET-MAD alone, about three times as hard and from another seed. In rev-vdW-DF2 its top was over 0.1 eV lower (about 14% of a typical barrier) in 24, and that much higher in 11. Only 10 of the lower ones were converged saddles that lead to the products, and those were at most 0.5 eV lower.", "As a test of the program alone, VASP made r²SCAN+rVV10 single points on the same structures for 1099 steps of smaller fragments without spin. Its barriers differed from our DFT code's by a mean 0.004 eV (0.6% of their mean size), and by at most 0.03."], "outcome": "The top is a saddle that was converged on DFT's forces, with a negative curvature along its mode. DFT relaxations from its two sides gave the structures before and after it. Those could stop at 0.05 eV/Å, so either may be a shelf and no true minimum.", "top_above_the_reactants_eV": {"rev-vdW-DF2": 0.78, "r²SCAN+rVV10": 0.86, "optB88-vdW": 0.78, "RPBE": 0.87, "range": "0.09 eV, 11% of their mean size (0.08 eV without RPBE)"}, "reaction_energy_eV": {"rev-vdW-DF2": 0.19, "r²SCAN+rVV10": 0.18, "optB88-vdW": 0.11, "RPBE": 0.17, "range": "0.08 eV, 49% of their mean size (0.08 eV without RPBE)", "signs": "agree"}, "rates": {"about": "By transition-state theory, at kT/h over the highest in free energy of the top and the two sides, with no tunnelling, diffusion or count of equivalent paths. Where two fragments meet, a constant is per site, and is to be multiplied by both coverages. The adsorbate's atoms vibrate harmonically on a rigid slab, with imaginary modes and those under 50 cm⁻¹ raised to that, which understates the entropy of what is loosely bound.", "°C": [200, 300, 400], "forward": {"rev-vdW-DF2_zero_point_change_to_the_top_eV": -0.16, "rev-vdW-DF2_prefactor_over_the_top_at_300_°C_per_s": "3.5e+12", "log10_rate_constant_per_s": {"rev-vdW-DF2": [5.9, 7.1, 7.9], "r²SCAN+rVV10": [5.0, 6.4, 7.3], "optB88-vdW": [5.9, 7.1, 7.9], "RPBE": [4.9, 6.3, 7.2], "range": [1.0, 0.8, 0.7], "range_without_RPBE": [0.9, 0.7, 0.6]}}, "backward": {"rev-vdW-DF2_zero_point_change_to_the_top_eV": -0.03, "rev-vdW-DF2_prefactor_over_the_top_at_300_°C_per_s": "5.9e+12", "log10_rate_constant_per_s": {"rev-vdW-DF2": [6.7, 7.8, 8.6], "r²SCAN+rVV10": [5.8, 7.1, 7.9], "optB88-vdW": [5.9, 7.1, 8.0], "RPBE": [5.5, 6.8, 7.7], "range": [1.2, 1.0, 0.9], "range_without_RPBE": [0.9, 0.7, 0.7]}}}, "in_rev-vdW-DF2": {"apart": {"CH2N*": "C to 1 Sc; H to 1 Sc; N to 2 Sc", "HCN*": "C to 1 Sc; N to 2 Sc", "H*": "H to 2 Sc"}, "along_the_path": {"before": {"eV_against_the_top_on_the_structures_mesh": -0.47, "parting_C1–H2_Å": 1.11, "bonded": "C to 1 Sc; N to 2 Sc"}, "top": {"eV_against_the_top_on_the_structures_mesh": 0.0, "parting_C1–H2_Å": 1.6, "bonded": "C to 1 Sc; H to 1 Sc; N to 2 Sc"}, "after": {"eV_against_the_top_on_the_structures_mesh": -0.28, "parting_C1–H2_Å": 2.58, "bonded": "C to 1 Sc; H to 2 Sc; N to 2 Sc"}}, "at_the_top": {"bonds_to_the_slab_Å": {"C1–Sc(s)": [2.2], "H2–Sc(s)": [2.05], "N4–Sc(s)": [2.06, 2.48]}, "own_bonds_Å": {"C1–H3": 1.1, "C1–N4": 1.28}, "bader_charge_e": -1.34, "bader_charges_e": {"C1": 0.34, "H2": -0.35, "H3": 0.05, "N4": -1.38}, "work_function_eV": {"clean": 2.93, "with_it": 3.25}, "d_band_centre_of_the_bonded_atoms_when_clean_eV": 1.38, "largest_move_of_a_slab_atom_Å": 0.34, "wavenumbers_cm-1": "807i 146 255 301 342 472 673 804 1000 1092 1445 2959", "structure_Å": "C1 0.00 0.00 2.17; H2 -0.33 -1.42 1.52; H3 -0.02 -0.19 3.26; N4 -0.64 0.92 1.56; Sc(s) 0.94 -0.45 0.24; Sc(s) -1.63 2.09 0.18"}}, "run_times": ["a search for a fragment's poses with the learned potential PET-MAD (68 atoms): 114 s on 16 vCPUs (Intel Xeon).", "a search for a step's saddles with the learned potential PET-MAD (68 atoms): 527 s on 16 vCPUs (AMD EPYC).", "rev-vdW-DF2 search for a saddle and its ends in our DFT code, with the learned potential PET-MAD choosing the steps (68 atoms): 731 s on 16 vCPUs (Intel Xeon).", "rev-vdW-DF2 relaxation of a slab in our DFT code (64 atoms): 66 s on 16 vCPUs (Intel Xeon).", "rev-vdW-DF2 single point on a slab in our DFT code, with a search for lower electronic states, 3 runs (64 to 68 atoms): 26 to 242 s each on 16 vCPUs (AMD EPYC, Intel Xeon).", "r²SCAN+rVV10 single point on a slab in our DFT code, with a search for lower electronic states, 2 runs (64 to 68 atoms): 99 to 329 s each on 16 vCPUs (AMD EPYC, Intel Xeon).", "optB88-vdW single point on a slab in our DFT code, with a search for lower electronic states, 2 runs (64 to 68 atoms): 34 to 41 s each on 16 vCPUs (AMD EPYC).", "RPBE single point on a slab in our DFT code, with a search for lower electronic states, 2 runs (64 to 68 atoms): 36 to 48 s each on 16 vCPUs (AMD EPYC, Intel Xeon).", "searches for saddles and their ends with a learned potential, and not DFT (68 atoms): 13 s on one shared H100.", "rev-vdW-DF2 force constants of an adsorbate by finite differences in our DFT code (68 atoms): 471 s on 16 vCPUs (Intel Xeon)."]}